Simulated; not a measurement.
{"title": "GeH₄(g) → GeH₃* + H*, at two bonded surface atoms (bare Ga and bare Sb) on GaSb(110)", "sort": "dissociative adsorption", "process": "epitaxy on GaSb from the vapour, or its doping, pretreatment or contamination", "equation": "GeH₄(g) → GeH₃* + H*", "surface": "GaSb(110): unreconstructed, and the face of cleavage rather than the usual one of growth. It is clean. The site is two bonded surface atoms (Ga and Sb), which are bare. In the equation, * marks a group on the surface.", "molecules": ["germane"], "series": [{"series": "dissociative adsorption, as the reaction changes (crystal: GaSb; face: (110); cover of the other sites: none; at two bonded surface atoms (bare Ga and bare Sb))", "what_changes": "the reaction", "here": "GeH₄(g) → GeH₃* + H*"}, {"series": "dissociative adsorption, as the crystal changes (reaction: GeH₄(g) → GeH₃* + H*; face: (110); cover of the other sites: none; site: two bonded surface atoms)", "what_changes": "the crystal", "here": "GaSb, at two bonded surface atoms (bare Ga and bare Sb)"}], "method": {"slab": "The slab has 5 atomic layers, and was built at the bulk's r²SCAN+rVV10 lattice constants. Its lowest layer is held, as is the underside's ending of H. The top's reconstruction and cover were chosen, and weren't tested against others. For this record DFT relaxed all but the 24 held atoms of the slab's 72 (Ga₃₀Sb₃₀H₁₂), in a periodic cell of 12.95 by 12.21 Å at 90° (1.58 nm²) that is 27.5 Å high.", "dft": "Plane-wave PAW DFT in our DFT code, with a cutoff of 510 eV (around which the plane waves fade out), a 2×2 mesh of k-points shifted from Γ by 0.5 and 0.5 of a step, Gaussian smearing of 0.02 eV and a dipole correction. Each gas is one molecule in a box, at the same cutoff. Structures were converged on r²SCAN+rVV10's own forces, to 0.03 eV/Å unless a doubt says otherwise, by our optimiser, in which a learned potential only chooses the next point. Each energy is then a single point with a search for lower electronic states, magnetic ones included. The values in HSE06-D3(BJ), rev-vdW-DF2, RPBE and ωB97M-V are such single points on r²SCAN+rVV10's structures, and not those methods' own minima or saddles. RPBE has no dispersion term, so can put a state that dispersion binds, as it does a large adsorbed molecule, far too high.", "search": "Paths were searched with the potential PET-MAD (PET-MAD-S 1.6, learned from r²SCAN without spin), with D3(BJ) added. From 2 choices of reacting atoms it relaxed 96 poses with the bonds half made, tried to climb from 7 of them to saddles, and drove the bonds from 10 other starts, and found 15 paths, repeats included. The choices were of these sorts: GeH₃ goes to the Ga atom and H to the Sb atom; GeH₃ goes to the Sb atom and H to the Ga atom. 3 of the lowest paths were then tried in DFT. The record gives one that runs downhill from the gas if there is one, and otherwise the lowest, preferring those without side reactions. Each saddle has a negative curvature in DFT, and was followed down on both sides. A lower path, or another reaction altogether, may exist. Any barrier between the gas and the path's start wasn't searched for in DFT.", "zero_point_terms": "They are harmonic, from the vibrations of 11 atoms at and around the reacting bonds, with all the others held. Each is for r²SCAN+rVV10's own states, and needn't suit a method whose value is between others.", "warnings": "The optimiser's points go through the program's interface for dynamics, which can warn of a trajectory's energy whenever the search jumps to an unrelated structure. A real change of electronic state at a given structure shows against its single point, and is then listed as a doubt."}, "known_errors": ["This sort of step missed our check against measurements. Against 3 measured activation energies of hydrides' and HCl's sticking on Si(001) and Ge(001), with zero-point terms added and the lowest of our mechanisms for each, r²SCAN+rVV10 was off by 0.33 eV on average (98% of their mean size), and too low in each. On the same structures the error was 0.26 eV (77%) in HSE06-D3(BJ), 0.21 eV (62%) in rev-vdW-DF2, 0.19 eV (57%) in RPBE. An apparent activation energy of sticking is only a rough measure of the saddle's energy from the gas.", "In 94 random steps of this kind, a second search with two to four times the tries found a path more than 0.1 eV lower, or one with no barrier, in 6, where barriers averaged 1.0 eV. Six slower ones hadn't ended, and neither search can find a mechanism that wasn't among its routes.", "On our structures, mostly of non-metals, VASP's single points repeated 133 of r²SCAN+rVV10's barriers to 0.008 eV on average (1% of their mean size), and 159 reaction energies to 0.012 eV (1%). A finer k-mesh moved such values by under 0.01 eV on average (under 1%), and by 0.17 eV at most.", "Energies are electronic ones, extrapolated to no smearing, with no zero-point, thermal or entropy terms and no spin–orbit coupling. They hold for this slab and coverage, and the slab's size wasn't varied for this case."], "reacting_bonds": {"site_and_mechanism": "GeH₃ goes to the Ga atom and H to the Sb atom", "bonds_to_form": ["Ge73–Ga8", "H74–Sb4"], "bonds_to_break": ["Ge73–H74"]}, "outcome": "One saddle was found on the path.", "values": [{"quantity": "barrier", "definition": "The energy of the saddle less that of the path's start.", "eV": {"r²SCAN+rVV10": 1.01, "HSE06-D3(BJ)": 1.04, "rev-vdW-DF2": 0.98, "RPBE": 1.04, "ωB97M-V": 1.31}, "agreement": "The slab's 4 methods with dispersion span 0.33 eV, or 33% of r²SCAN+rVV10's value.", "zero_point_term_to_add_eV": {"r²SCAN+rVV10": -0.08}}, {"quantity": "saddle's energy from the gas", "definition": "The energy of the saddle less that of the reactants apart. It's negative where the saddle lies below the gas's level.", "eV": {"r²SCAN+rVV10": 0.67, "HSE06-D3(BJ)": 0.57, "rev-vdW-DF2": 0.7, "RPBE": 1.17, "ωB97M-V": 0.93}, "agreement": "The slab's 4 methods with dispersion agree on the sign, and span 0.36 eV, or 54% of r²SCAN+rVV10's value. RPBE, without dispersion, has the same sign as r²SCAN+rVV10.", "zero_point_term_to_add_eV": {"r²SCAN+rVV10": -0.06}}, {"quantity": "reverse barrier", "definition": "The energy of the saddle less that of the path's end.", "eV": {"r²SCAN+rVV10": 0.72, "HSE06-D3(BJ)": 0.76, "rev-vdW-DF2": 0.67, "RPBE": 0.65, "ωB97M-V": 1.02}, "agreement": "The slab's 4 methods with dispersion span 0.35 eV, or 49% of r²SCAN+rVV10's value.", "zero_point_term_to_add_eV": {"r²SCAN+rVV10": -0.05}}, {"quantity": "largest rise", "definition": "Each method's own largest rise from one state to a later one, between the reactants and the products, among the states that it calculated. In r²SCAN+rVV10 it's from the path's start to the saddle.", "eV": {"r²SCAN+rVV10": 1.01, "HSE06-D3(BJ)": 1.04, "rev-vdW-DF2": 0.98, "RPBE": 1.17, "ωB97M-V": 1.31}, "agreement": "The slab's 4 methods with dispersion span 0.33 eV, or 33% of r²SCAN+rVV10's value.", "zero_point_term_to_add_eV": {"r²SCAN+rVV10": -0.08}}, {"quantity": "adsorption energy", "definition": "The energy of the path's start less that of the reactants apart. It's negative where the gas binds, before it reacts. Only places near the reacting sites were searched.", "eV": {"r²SCAN+rVV10": -0.34, "HSE06-D3(BJ)": -0.47, "rev-vdW-DF2": -0.28, "RPBE": 0.12, "ωB97M-V": -0.38}, "agreement": "The slab's 4 methods with dispersion agree on the sign, and span 0.19 eV, or 56% of r²SCAN+rVV10's value. RPBE, without dispersion, has the opposite sign to r²SCAN+rVV10.", "zero_point_term_to_add_eV": {"r²SCAN+rVV10": 0.02}}, {"quantity": "reaction energy", "definition": "The energy of the path's end less that of the reactants apart. It's negative where the step releases energy. The product is the minimum in which this path ends, and may not be the lowest.", "eV": {"r²SCAN+rVV10": -0.05, "HSE06-D3(BJ)": -0.19, "rev-vdW-DF2": 0.04, "RPBE": 0.51, "ωB97M-V": -0.09}, "agreement": "The slab's 4 methods with dispersion disagree on the sign, and span 0.23 eV. RPBE, without dispersion, has the opposite sign to r²SCAN+rVV10.", "zero_point_term_to_add_eV": {"r²SCAN+rVV10": -0.01}}, {"quantity": "reaction energy to the lowest product found", "definition": "The same equation's energy, to the lowest product of a separate search over sites and conformers, which a learned potential proposed and DFT relaxed. No path to that product was calculated. This case's series take this value. Its route or site, before it relaxed: GeH₃ goes to the Sb atom and H to the Ga atom. In it Sb4 is bonded to Ge73, Ga7, Ga16 and Ga8; Ga8 is bonded to H74, Sb5, Sb20 and Sb4; Ge73 is bonded to H75, H76, H77 and Sb4; H74 is bonded to Ga8.", "eV": {"r²SCAN+rVV10": -0.64, "HSE06-D3(BJ)": -0.82, "rev-vdW-DF2": -0.48, "RPBE": 0.01, "ωB97M-V": -0.71}, "agreement": "The slab's 4 methods with dispersion agree on the sign, and span 0.34 eV, or 53% of r²SCAN+rVV10's value."}], "rate_constants": {"about": "log₁₀ of rates in s⁻¹ over one saddle at one site, by harmonic transition-state theory. Each takes its method's energies, and r²SCAN+rVV10's quantum vibrations of the atoms that the zero-point terms cover, with those under 50 cm⁻¹ raised to that. The spread is that of the methods with dispersion. It isn't the whole error, since tunnelling, other paths, anharmonic motion and the other atoms' entropy are left out. None is given where a barrier is too low for the theory, or from a molecule that the method binds by under 3kT. They haven't been checked against measurements, and aren't rates of growth or etching.", "tables": [{"of": "From the gas over the saddle. It's for a free site and an ideal gas at 1 Torr, and holds while adsorbed molecules mostly desorb again. None is given where they would mostly fill the site.", "rates": [{"celsius": 400, "log10_per_second": {"r²SCAN+rVV10": -1.6, "HSE06-D3(BJ)": -0.8, "rev-vdW-DF2": -1.8, "RPBE": -5.3, "ωB97M-V": -3.5}, "spread_in_decades": 2.7}, {"celsius": 550, "log10_per_second": {"r²SCAN+rVV10": -0.6, "HSE06-D3(BJ)": 0.0, "rev-vdW-DF2": -0.8, "RPBE": -3.6, "ωB97M-V": -2.2}, "spread_in_decades": 2.2}, {"celsius": 700, "log10_per_second": {"r²SCAN+rVV10": 0.1, "HSE06-D3(BJ)": 0.6, "rev-vdW-DF2": 0.0, "RPBE": -2.4, "ωB97M-V": -1.2}, "spread_in_decades": 1.8}]}, {"of": "From the path's start over the saddle. The molecule can desorb instead, so this doesn't rank gases by how readily they react.", "rates": [{"celsius": 400, "log10_per_second": {"r²SCAN+rVV10": 5.4, "HSE06-D3(BJ)": 5.2, "rev-vdW-DF2": 5.6, "RPBE": null, "ωB97M-V": 3.2}, "spread_in_decades": 2.4}, {"celsius": 550, "log10_per_second": {"r²SCAN+rVV10": 6.7, "HSE06-D3(BJ)": 6.5, "rev-vdW-DF2": 6.9, "RPBE": null, "ωB97M-V": 4.9}, "spread_in_decades": 2.0}, {"celsius": 700, "log10_per_second": {"r²SCAN+rVV10": 7.6, "HSE06-D3(BJ)": 7.5, "rev-vdW-DF2": 7.8, "RPBE": null, "ωB97M-V": 6.1}, "spread_in_decades": 1.7}]}, {"of": "Backwards from the path's end over the saddle.", "rates": [{"celsius": 400, "log10_per_second": {"r²SCAN+rVV10": 7.8, "HSE06-D3(BJ)": 7.4, "rev-vdW-DF2": 8.1, "RPBE": 8.3, "ωB97M-V": 5.5}, "spread_in_decades": 2.6}, {"celsius": 550, "log10_per_second": {"r²SCAN+rVV10": 8.7, "HSE06-D3(BJ)": 8.5, "rev-vdW-DF2": 9.0, "RPBE": 9.1, "ωB97M-V": 6.9}, "spread_in_decades": 2.1}, {"celsius": 700, "log10_per_second": {"r²SCAN+rVV10": 9.4, "HSE06-D3(BJ)": 9.2, "rev-vdW-DF2": 9.6, "RPBE": 9.7, "ωB97M-V": 7.8}, "spread_in_decades": 1.8}]}]}, "states": {"about": "All of these are r²SCAN+rVV10's, unless a key names another method. An atom's number is its place in the cell, and a bonded neighbour is any atom within about 1.3 times the sum of the covalent radii, which at a saddle can be a mere contact. Energies count from the surface before the step, with any arriving gas far away. An imaginary wavenumber is from DFT's curvature along a direction that the optimiser's model gave, so its size is a lower limit. Stiff vibrations are the harmonic ones above 1300 cm⁻¹, of the atoms around the reacting bonds alone. A slab's gap and edges are those of the whole thin slab at its k-points, surface states and underside included, so they aren't the material's own. Those points omit Γ, so they can overstate even the slab's gap, and serve only to compare states. Where a molecule has no bound empty level, its LUMO is a state of its box. The dipole is the whole cell's, and is positive where its positive end is on top.", "in_order": [{"state": "the surface before the step", "is": "a minimum", "bonded_neighbours_Å": {"Sb4": "Ga7 2.63, Ga8 2.63, Ga16 2.67", "Ga8": "Sb20 2.61, Sb5 2.63, Sb4 2.63"}, "bader_charges_e": {"Sb4": -0.29, "Ga8": 0.33}, "gap_eV": {"r²SCAN+rVV10": 1.35, "HSE06-D3(BJ)": 1.69}, "band_edges_from_the_vacuum_eV": {"r²SCAN+rVV10": {"highest_filled": -5.06, "lowest_empty": -3.72}, "HSE06-D3(BJ)": {"highest_filled": -5.2, "lowest_empty": -3.51}}, "dipole_e_Å": 0.03}, {"state": "the arriving gas", "is": "a molecule of GeH₄", "lengths_Å": {"Ge73–H74": 1.52}, "stiff_vibrations_per_cm": [2165, 2175, 2176, 2176], "bonded_neighbours_Å": {"Ge73": "H74 1.52, H77 1.52, H76 1.52, H75 1.52", "H74": "Ge73 1.52"}, "bader_charges_e": {"Ge73": 1.32, "H74": -0.33}, "homo_lumo_gap_eV": {"r²SCAN+rVV10": 8.5, "HSE06-D3(BJ)": 8.66}}, {"state": "the path's start", "is": "a minimum", "energy_eV": -0.34, "lengths_Å": {"Ge73–Ga8": 3.39, "H74–Sb4": 3.69, "Ge73–H74": 1.56}, "stiff_vibrations_per_cm": [1953, 2160, 2179, 2190], "bonded_neighbours_Å": {"Sb4": "Ga7 2.62, Ga8 2.64, Ga16 2.67", "Ga8": "Sb20 2.62, Sb4 2.64, Sb5 2.64", "Ge73": "H75 1.52, H76 1.52, H77 1.52, H74 1.56", "H74": "Ge73 1.56"}, "bader_charges_e": {"Sb4": -0.3, "Ga8": 0.37, "Ge73": 1.32, "H74": -0.39, "sum over the atoms from the gas": 0.01}, "gap_eV": {"r²SCAN+rVV10": 1.37, "HSE06-D3(BJ)": 1.72}, "dipole_e_Å": 0.22}, {"state": "the saddle", "is": "a saddle", "energy_eV": 0.67, "lengths_Å": {"Ge73–Ga8": 2.61, "H74–Sb4": 2.09, "Ge73–H74": 1.99}, "angles_deg": {"H74–Ge73–Ga8": 41, "Ge73–H74–Sb4": 158}, "imaginary_wavenumber_per_cm": 607, "stiff_vibrations_per_cm": [1379, 2075, 2118, 2128], "bonded_neighbours_Å": {"Sb4": "H74 2.09, Ga7 2.63, Ga16 2.66, Ga8 2.93", "Ga8": "H74 1.71, Sb20 2.60, Sb5 2.62, Sb4 2.93, Ge73 2.61", "Ge73": "H77 1.53, H76 1.53, H75 1.53, Ga8 2.61", "H74": "Ga8 1.71, Sb4 2.09"}, "bader_charges_e": {"Sb4": -0.18, "Ga8": 0.38, "Ge73": 0.94, "H74": -0.28, "sum over the atoms from the gas": -0.28}, "gap_eV": {"r²SCAN+rVV10": 1.38, "HSE06-D3(BJ)": 1.73}, "dipole_e_Å": 0.05}, {"state": "the path's end", "is": "a minimum", "energy_eV": -0.05, "lengths_Å": {"Ge73–Ga8": 2.43, "H74–Sb4": 1.78, "Ge73–H74": 3.36}, "stiff_vibrations_per_cm": [1610, 2098, 2112, 2123], "bonded_neighbours_Å": {"Sb4": "H74 1.78, Ga7 2.63, Ga16 2.67, Ga8 3.25", "Ga8": "H74 1.88, Ge73 2.43, Sb5 2.63, Sb20 2.64, Sb4 3.25", "Ge73": "H75 1.53, H76 1.53, H77 1.53, Ga8 2.43", "H74": "Sb4 1.78, Ga8 1.88"}, "bader_charges_e": {"Sb4": 0.1, "Ga8": 0.42, "Ge73": 0.86, "H74": -0.38, "sum over the atoms from the gas": -0.51}, "gap_eV": {"r²SCAN+rVV10": 1.39, "HSE06-D3(BJ)": 1.74}, "dipole_e_Å": -0.02, "other_bonds_since_the_reactants": "Ga8–H74 formed, and Sb4–Ga8 parted"}]}, "structures": {"about": "Positions in Å of the reacting groups and the atoms that hold them, with the vacuum along +z. The slab is periodic in its plane, so two bonded atoms may be printed a cell apart. The minima and saddles are r²SCAN+rVV10's.", "the path's start": "Sb4 2.16 4.29 16.29; Sb5 6.48 4.28 16.28; Ga7 0.00 5.57 15.54; Ga8 4.32 5.65 15.61; Ga16 2.16 3.02 13.95; Sb20 4.32 7.56 13.82; Ge73 4.76 7.27 18.55; H74 4.34 7.16 17.06; H75 6.27 7.30 18.60; H76 4.14 8.55 19.08; H77 4.20 6.04 19.26", "the saddle": "Sb4 2.12 4.19 16.27; Sb5 6.46 4.20 16.32; Ga7 -0.03 5.53 15.55; Ga8 4.49 5.85 15.79; Ga16 2.18 3.02 13.87; Sb20 4.29 7.55 13.84; Ge73 4.24 7.06 18.09; H74 3.18 5.89 16.88; H75 5.26 8.19 18.03; H76 2.89 7.64 18.51; H77 4.66 6.02 19.13", "the path's end": "Sb4 2.07 4.25 16.21; Sb5 6.45 4.28 16.30; Ga7 -0.11 5.55 15.51; Ga8 4.66 6.20 16.07; Ga16 2.11 2.94 13.88; Sb20 4.37 7.58 13.84; Ge73 3.87 7.12 18.18; H74 3.08 5.45 15.37; H75 4.52 8.46 18.53; H76 2.35 7.32 18.17; H77 4.19 6.13 19.29"}, "run_times": ["relaxations with the learned potential PET-MAD and D3(BJ) (72 atoms): 19 s on 8 vCPUs (AMD EPYC).", "search for the step's paths with the learned potential PET-MAD and D3(BJ) (77 atoms): 426 s on 16 vCPUs (Intel Xeon).", "r²SCAN+rVV10 relaxation in our DFT code, with the learned potential PET-MAD choosing the steps, 5 runs (72 to 77 atoms): 57 to 161 s each on 16 vCPUs (AMD EPYC, Intel Xeon).", "r²SCAN+rVV10 single point in our DFT code, with a search for lower electronic states, 8 runs (72 to 77 atoms): 151 to 340 s each on 16 vCPUs (AMD EPYC, Intel Xeon).", "r²SCAN+rVV10 relaxation of a molecule in our DFT code, with the learned potential PET-MAD choosing the steps (5 atoms): 18 s on 8 vCPUs (AMD EPYC).", "r²SCAN+rVV10 single point of a molecule in our DFT code, with a search for lower electronic states (5 atoms): 19 s on 8 vCPUs (AMD EPYC).", "r²SCAN+rVV10 search for saddles and their ends in our DFT code, with the learned potential PET-MAD choosing the steps (77 atoms): 1,292 s on 16 vCPUs (Intel Xeon).", "rev-vdW-DF2 single point of a molecule in our DFT code, with a search for lower electronic states (5 atoms): 11 s on 8 vCPUs (AMD EPYC).", "RPBE single point of a molecule in our DFT code, with a search for lower electronic states (5 atoms): 6 s on 8 vCPUs (AMD EPYC).", "HSE06-D3(BJ) single point of a molecule in our DFT code, with a search for lower electronic states (5 atoms): 16 s on 8 vCPUs (AMD EPYC).", "ωB97M-V single point of a molecule in our DFT code, with a search for lower electronic states (5 atoms): 36 s on 8 vCPUs (AMD EPYC).", "rev-vdW-DF2 single point in our DFT code, with a search for lower electronic states, 2 runs (72 to 77 atoms): 109 to 122 s each on 16 vCPUs (Intel Xeon).", "RPBE single point in our DFT code, with a search for lower electronic states, 2 runs (72 to 77 atoms): 123 to 173 s each on 16 vCPUs (AMD EPYC 9755, Intel Xeon).", "HSE06-D3(BJ) single point in our DFT code, with a search for lower electronic states, 2 runs (72 to 77 atoms): 30 to 31 s each on one H100.", "ωB97M-V single point in our DFT code, with a search for lower electronic states, 2 runs (72 to 77 atoms): 83 to 88 s each on one H100.", "rev-vdW-DF2 single points on 3 structures in our DFT code, with a search for lower electronic states (77 atoms): 260 s on 16 vCPUs (AMD EPYC).", "RPBE single points on 3 structures in our DFT code, with a search for lower electronic states (77 atoms): 363 s on 16 vCPUs (Intel Xeon).", "HSE06-D3(BJ) single points on 3 structures in our DFT code, with a search for lower electronic states (77 atoms): 76 s on one H100.", "ωB97M-V single points on 3 structures in our DFT code, with a search for lower electronic states (77 atoms): 247 s on one H100.", "r²SCAN+rVV10 force constants by finite differences in our DFT code, 4 runs (72 to 77 atoms): 545 to 2,518 s each on 16 vCPUs (AMD EPYC, Intel Xeon).", "r²SCAN+rVV10 force constants by finite differences in our DFT code (5 atoms): 53 s on 8 vCPUs (AMD EPYC).", "search for the lowest product with the learned potential PET-MAD and D3(BJ) (77 atoms): 290 s on 16 vCPUs (AMD EPYC)."]}